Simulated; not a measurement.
{"formula": "K2Au(HF2)F4", "space_group": "P-1", "property": "Bader charges", "method": {"name": "r²SCAN, with Bader's analysis of the density", "program": "our DFT code", "known_error": "In our tests on over 100 crystals, our DFT code's and VASP's mean charges of an element differed by 0.01 e in the median, and by about 0.3 e at most, in perchlorates, where our DFT code's match a calculation with all the electrons."}, "notes": ["Sites are numbered by element in the order of the structure's list, and are given only where an element's atoms differ by 0.05 e or more.", "A Bader charge is not an oxidation state: in a salt it's usually smaller, and in an alloy it also counts how the atoms share the space.", "Our own script averages the atoms' charges, and gives any maximum of the density on a bond between two like atoms of a non-metal or metalloid to those atoms.", "The values leave out spin–orbit coupling.", "The remaining notes are on the crystal's structure and ground state.", "In our tests on compounds of Rh, Ir, Pd, Pt or Au with oxygen or a halogen, the gap in r²SCAN was typically 30 to 50% narrower than HSE06's, which may itself be too wide.", "With spin–orbit coupling a gap in r²SCAN is usually too narrow, so it needn't be nearer the real one than the gap without."], "values": {"mean_charges_e": {"K": 0.91, "Au": 1.54, "H": 0.73, "F": -0.68}, "charges_of_unlike_sites_e": {"F1": -0.81, "F2": -0.62, "F3": -0.61}, "mean_basin_volumes_Å3": {"K": 19.7, "Au": 18.7, "H": 0.9, "F": 16.9}}, "structure": {"cell": {"a": 4.952, "b": 6.135, "c": 6.497, "alpha": 103.46, "beta": 104.77, "gamma": 109.96}, "sites": [["K", "2i", 0.444, 0.2865, 0.6786], ["Au", "1a", 0, 0, 0], ["H", "1g", 0, 0.5, 0.5], ["F", "2i", 0.1097, 0.41, 0.3943], ["F", "2i", 0.134, 0.9088, 0.262], ["F", "2i", 0.4152, 0.2405, 0.0731]], "relaxed_in": "r²SCAN", "starting_structure": "a calculated one from the Alexandria database"}, "ground_state": {"method": "r²SCAN", "program": "our DFT code", "energy_above_hull_meV_per_atom": 39, "magnetic_order": "none"}, "notes_on_the_results": {"notes": ["The basins leave out 4% of the cell, where the density is under 0.001 electrons per bohr³."]}, "run_times": {"this_property": ["Our DFT code, r²SCAN single point with Bader charges (10 atoms, 252 k-points): 4 s on 16 vCPUs (AMD EPYC)."]}}